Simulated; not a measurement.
{"formula": "C24H34N2O10", "space_group": "P-1", "property": "electric field gradients and quadrupole couplings", "method": {"name": "r²SCAN+rVV10", "program": "dft", "known_error": "In our tests on 74 crystals, 83 quadrupole couplings of various elements lay typically 10% from the measured ones, and within 25% four times in five, though small ones can be far off."}, "notes": ["The gradients are for atoms at rest. Vzz is the tensor's principal value of largest size. A coupling is the size of eQVzz/h, for the isotope's tabulated quadrupole moment Q (Stone, IAEA, INDC(NDS)-0833, 2021). A site's number counts its element's sites in the structure's order.", "Our tests had no ²H, and no ¹⁴N in a molecule. Where water or a CH₃, NH₃ or NH₄ group turns, a measured coupling is an average, and can be far smaller.", "The remaining notes are on the crystal's structure and ground state.", "In a crystal of molecules, the gap in r²SCAN+rVV10 was typically 35 to 45% narrower than by G₀W₀ in our tests."], "caution": "Some of these results are doubtful; see the notes after them.", "structure": {"cell": {"a": 6.762, "b": 8.233, "c": 11.47, "alpha": 100.48, "beta": 99.74, "gamma": 100.6}, "sites": [["C", "2i", 0.0987, 0.1717, 0.307], ["C", "2i", 0.1681, 0.0808, 0.4019], ["C", "2i", 0.211, 0.6365, 0.3881], ["C", "2i", 0.2264, 0.8172, 0.4435], ["C", "2i", 0.2489, 0.1625, 0.5236], ["C", "2i", 0.2677, 0.8729, 0.0467], ["C", "2i", 0.2812, 0.2642, 0.2638], ["C", "2i", 0.2794, 0.3806, 0.8616], ["C", "2i", 0.3082, 0.8957, 0.5639], ["C", "2i", 0.3187, 0.0668, 0.6045], ["C", "2i", 0.3899, 0.9584, 0.9678], ["C", "2i", 0.3931, 0.446, 0.9923], ["H", "2i", -0.008, 0.0818, 0.2304], ["H", "2i", -0.0069, 0.7716, 0.0559], ["H", "2i", 0.0165, 0.2637, 0.3454], ["H", "2i", 0.0552, 0.5774, 0.3363], ["H", "2i", 0.0839, 0.8513, 0.2821], ["H", "2i", 0.2275, 0.3365, 0.1992], ["H", "2i", 0.2516, 0.5667, 0.4572], ["H", "2i", 0.3146, 0.6269, 0.3247], ["H", "2i", 0.2881, 0.3683, 0.6486], ["H", "2i", 0.2986, 0.518, 0.0404], ["H", "2i", 0.3084, 0.0497, 0.9348], ["H", "2i", 0.3587, 0.1735, 0.2193], ["H", "2i", 0.3639, 0.8217, 0.6259], ["H", "2i", 0.3925, 0.3518, 0.3393], ["H", "2i", 0.3846, 0.8626, 0.8866], ["H", "2i", 0.399, 0.3378, 0.0345], ["H", "2i", 0.384, 0.127, 0.6989], ["O", "2i", 0.0718, 0.813, 0.9941], ["O", "2i", 0.1153, 0.2665, 0.8416], ["O", "2i", 0.2534, 0.3269, 0.5555], ["O", "2i", 0.3418, 0.8606, 0.1488], ["O", "2i", 0.3512, 0.4415, 0.781], ["N", "2i", 0.1595, 0.9141, 0.3694]], "relaxed_in": "r²SCAN+rVV10", "starting_structure": "a measured one from the Crystallography Open Database"}, "values": {"sites": {"C1": {"Vzz_1e21_V_per_m2": 1.1, "asymmetry": 0.85}, "C2": {"Vzz_1e21_V_per_m2": -2.61, "asymmetry": 0.57}, "C3": {"Vzz_1e21_V_per_m2": 1.23, "asymmetry": 0.3}, "C4": {"Vzz_1e21_V_per_m2": -2.87, "asymmetry": 0.54}, "C5": {"Vzz_1e21_V_per_m2": -2.84, "asymmetry": 0.25}, "C6": {"Vzz_1e21_V_per_m2": 3.92, "asymmetry": 0.76}, "C7": {"Vzz_1e21_V_per_m2": 1.16, "asymmetry": 0.15}, "C8": {"Vzz_1e21_V_per_m2": 4.08, "asymmetry": 0.43}, "C9": {"Vzz_1e21_V_per_m2": 2.57, "asymmetry": 0.1}, "C10": {"Vzz_1e21_V_per_m2": 3.28, "asymmetry": 0.2}, "C11": {"Vzz_1e21_V_per_m2": 0.65, "asymmetry": 0.78}, "C12": {"Vzz_1e21_V_per_m2": 0.55, "asymmetry": 0.54}, "H1": {"Vzz_1e21_V_per_m2": 2.72, "asymmetry": 0.03, "isotope": "2H", "quadrupole_coupling_size_MHz": 0.188, "highest_NQR_line_MHz": 0.142}, "H2": {"Vzz_1e21_V_per_m2": 1.95, "asymmetry": 0.18, "isotope": "2H", "quadrupole_coupling_size_MHz": 0.135, "highest_NQR_line_MHz": 0.107}, "H3": {"Vzz_1e21_V_per_m2": 2.75, "asymmetry": 0.03, "isotope": "2H", "quadrupole_coupling_size_MHz": 0.19, "highest_NQR_line_MHz": 0.144}, "H4": {"Vzz_1e21_V_per_m2": 2.75, "asymmetry": 0.05, "isotope": "2H", "quadrupole_coupling_size_MHz": 0.19, "highest_NQR_line_MHz": 0.145}, "H5": {"Vzz_1e21_V_per_m2": 2.55, "asymmetry": 0.22, "isotope": "2H", "quadrupole_coupling_size_MHz": 0.176, "highest_NQR_line_MHz": 0.142}, "H6": {"Vzz_1e21_V_per_m2": 2.85, "asymmetry": 0.03, "isotope": "2H", "quadrupole_coupling_size_MHz": 0.197, "highest_NQR_line_MHz": 0.149}, "H7": {"Vzz_1e21_V_per_m2": 2.75, "asymmetry": 0.05, "isotope": "2H", "quadrupole_coupling_size_MHz": 0.19, "highest_NQR_line_MHz": 0.145}, "H8": {"Vzz_1e21_V_per_m2": 2.72, "asymmetry": 0.04, "isotope": "2H", "quadrupole_coupling_size_MHz": 0.188, "highest_NQR_line_MHz": 0.143}, "H9": {"Vzz_1e21_V_per_m2": 1.76, "asymmetry": 0.23, "isotope": "2H", "quadrupole_coupling_size_MHz": 0.122, "highest_NQR_line_MHz": 0.098}, "H10": {"Vzz_1e21_V_per_m2": 2.7, "asymmetry": 0.03, "isotope": "2H", "quadrupole_coupling_size_MHz": 0.187, "highest_NQR_line_MHz": 0.141}, "H11": {"Vzz_1e21_V_per_m2": 2.69, "asymmetry": 0.04, "isotope": "2H", "quadrupole_coupling_size_MHz": 0.186, "highest_NQR_line_MHz": 0.141}, "H12": {"Vzz_1e21_V_per_m2": 2.81, "asymmetry": 0.02, "isotope": "2H", "quadrupole_coupling_size_MHz": 0.194, "highest_NQR_line_MHz": 0.146}, "H13": {"Vzz_1e21_V_per_m2": 2.88, "asymmetry": 0.06, "isotope": "2H", "quadrupole_coupling_size_MHz": 0.199, "highest_NQR_line_MHz": 0.153}, "H14": {"Vzz_1e21_V_per_m2": 2.8, "asymmetry": 0.01, "isotope": "2H", "quadrupole_coupling_size_MHz": 0.194, "highest_NQR_line_MHz": 0.146}, "H15": {"Vzz_1e21_V_per_m2": 2.72, "asymmetry": 0.04, "isotope": "2H", "quadrupole_coupling_size_MHz": 0.188, "highest_NQR_line_MHz": 0.143}, "H16": {"Vzz_1e21_V_per_m2": 2.79, "asymmetry": 0.04, "isotope": "2H", "quadrupole_coupling_size_MHz": 0.193, "highest_NQR_line_MHz": 0.147}, "H17": {"Vzz_1e21_V_per_m2": 2.73, "asymmetry": 0.05, "isotope": "2H", "quadrupole_coupling_size_MHz": 0.189, "highest_NQR_line_MHz": 0.144}, "O1": {"Vzz_1e21_V_per_m2": 12.2, "asymmetry": 0.23, "isotope": "17O", "quadrupole_coupling_size_MHz": 7.54, "highest_NQR_line_MHz": 2.24}, "O2": {"Vzz_1e21_V_per_m2": -11.2, "asymmetry": 0.88, "isotope": "17O", "quadrupole_coupling_size_MHz": 6.91, "highest_NQR_line_MHz": 1.86}, "O3": {"Vzz_1e21_V_per_m2": 14.5, "asymmetry": 0.41, "isotope": "17O", "quadrupole_coupling_size_MHz": 8.96, "highest_NQR_line_MHz": 2.61}, "O4": {"Vzz_1e21_V_per_m2": -14.9, "asymmetry": 0.07, "isotope": "17O", "quadrupole_coupling_size_MHz": 9.21, "highest_NQR_line_MHz": 2.76}, "O5": {"Vzz_1e21_V_per_m2": -12.8, "asymmetry": 0.51, "isotope": "17O", "quadrupole_coupling_size_MHz": 7.91, "highest_NQR_line_MHz": 2.27}, "N": {"Vzz_1e21_V_per_m2": 2.35, "asymmetry": 0.33, "Vzz_axis": "at 85° to the line to its nearest atom, an H", "isotope": "14N", "quadrupole_coupling_size_MHz": 1.16, "highest_NQR_line_MHz": 0.966}}}, "ground_state": {"method": "r²SCAN+rVV10", "program": "dft", "energy_above_hull_meV_per_atom": 124, "magnetic_order": "none"}, "notes_on_the_results": {"notes": ["By Löwdin's projections, N's p orbital along the axis of Vzz holds 1.19 electrons, and the two across it 1.37 each on average. These counts move charge from anions to cations, so they compare only between sites with like neighbours, and to about 0.03 electron. In our tests an imbalance of under 0.2 electron followed the gradient poorly.", "Where the asymmetry is near 1, Vzz's sign and axis say little.", "The remaining notes are on the crystal's structure and ground state.", "The crystal's relaxation moved far from the starting structure.", "Its volume ends 9% smaller and its cell's a ends 7% shorter than in the measured structure from which it began. The calculation leaves out thermal and zero-point expansion."]}, "run_times": {"this_property": ["r²SCAN+rVV10 single point with electric field gradients (70 atoms, 72 k-points): 23 s on 16 vCPUs (AMD EPYC).", "r²SCAN+rVV10 single point (70 atoms, 72 k-points): 44 s on 16 vCPUs (AMD EPYC).", "Together these used 18 vCPU-minutes."]}}